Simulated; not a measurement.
{"formula": "Na2NiO2", "space_group": "Cmc2_1", "property": "orbital make-up of the electronic states", "method": {"name": "r²SCAN+U (U = 2.4 eV on Ni), with Löwdin's projections of the states", "program": "our DFT code", "known_error": "In our tests on eleven compounds of Cr to Ni, VASP's U, which acts on other orbitals than our DFT code's, gave the d states 1 to 9 points more of the valence edge, in one made the lowest empty state another band's, and moved the d states' centre up by up to 0.4 eV and the anion's p down by up to 0.6 in the five where those were compared, while another choice of orbitals often changes a share by 10 to 60% of itself."}, "notes": ["Our DFT code projects the states on free atoms' orbitals, made orthogonal by Löwdin's method, and our own script averages over energy, so counts and shares are approximate.", "A shell's centre is the mean energy of the middle 80% of its filled states, over all its element's atoms, and its marks are the means around their 10% and 90% points. Its count includes its share of the bonds, so a formally empty shell has one too.", "What a shell has below the lowest energy that is counted, as in the 2s bands of N, O and F, is left out, so its count can be short.", "Energies are from the valence-band top, and states are counted down to −12 eV. A shell may have gaps between its marks, so its centre is a mean and needn't be a level. Weight in a distant band can pull a mark far out, and the centre too.", "The U lowers the filled states of the shell that it acts on and raises the empty ones, so these figures depend on its size.", "The shares of the highest filled and the lowest empty state are means over any states that are degenerate with them. Those within 0.3 eV can differ, since a flatter band nearby can outweigh that state.", "The rest of the states lies in shells that aren't named, such as most elements' outer s, or in no orbital, as between the atoms. Most metals' empty p shells aren't projected on, so their neighbours' counts and shares take in part of that weight.", "The remaining notes are on the crystal's structure and ground state.", "In a compound of low-spin Fe, Co or Ni without moments, the gap in r²SCAN+U can be too wide as well as too narrow."], "structure": {"cell": {"a": 2.811, "b": 10.034, "c": 8.233}, "sites": [["Na", "4a", 0, 0.1041, 0], ["Na", "4a", 0, 0.3501, 0.1781], ["Ni", "4a", 0, 0.3785, 0.8459], ["O", "4a", 0, 0.0199, 0.2578], ["O", "4a", 0, 0.2212, 0.4406]], "relaxed_in": "r²SCAN+U (U = 2.4 eV on Ni)", "starting_structure": "a measured one from the Crystallography Open Database"}, "values": {"filled_shells": {"Ni 3d": {"electrons_per_atom": 8.4, "centre_eV": -1.9, "lower_mark_eV": -4.5, "upper_mark_eV": -0.5}, "O 2p": {"electrons_per_atom": 5.2, "centre_eV": -3.15, "lower_mark_eV": -5.0, "upper_mark_eV": -0.8}}, "shares_within_0.3_eV_of_the_valence_band_top_percent": {"Ni 3d": 57, "O 2p": 41, "the rest": 2}, "shares_within_0.3_eV_of_the_conduction_band_bottom_percent": {"Ni 3d": 63, "O 2p": 27, "the rest": 10}, "shares_of_the_highest_filled_state_percent": {"Ni 3d": 52, "O 2p": 47, "the rest": 1}, "shares_of_the_lowest_empty_state_percent": {"Ni 3d": 64, "O 2p": 22, "the rest": 13}}, "ground_state": {"method": "r²SCAN+U", "program": "our DFT code", "energy_above_hull_meV_per_atom": 0, "magnetic_order": "none"}, "run_times": {"this_property": ["Our DFT code, r²SCAN+U single point with density of states (10 atoms, 243 k-points, 2,800-point k-mesh for the density of states): 32 s on 16 vCPUs (AMD EPYC)."]}}